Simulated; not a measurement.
{"property": "binding energies and charge levels of a defect pair", "host": "wurtzite GaN", "formula": "GaN", "space_group": "P6_3mc", "defect": "Li on a site of Ga next to an interstitial Be", "symbol": "Li_Ga–Be_i", "method": "The defects' values and the gaps are calculated by DFT, and not measured. The main ones are the hybrid HSE06's, with r²SCAN's beside them where those were obtained. The program is the DFT code, a plane-wave PAW code, at 420 eV, with one mean-value k-point in each supercell. In every functional the cell is held at r²SCAN's lattice, and the host's sites and the distances between them are r²SCAN's. At each charge r²SCAN relaxed many starts in the small cell (sites, bonds made or broken, spins and random moves), and the best of those in the main cell. HSE06 then relaxed the best few at the charges that might be stable, with further starts where a carrier might settle on one atom. Charged cells have Kumagai and Oba's correction (Phys. Rev. B 89, 195205), by our own code, with the static permittivity. Band edges are the perfect crystal's in the same functional, a hybrid's from a coarse mesh plus r²SCAN's change to a fine one, and they aren't shifted to the measured gap. As a check of the size, r²SCAN's lowest structures were relaxed again in the large cell. There is no spin–orbit coupling, dispersion term or vibrational energy. Each run's spin is collinear and fixed. Open shells with no net spin were tried only on dangling bonds in a covalent crystal, or where some moments had turned over by themselves. Holes on separate anions were mostly tried only with parallel spins, so their net spin is undecided.", "known_error": "Against 60 measured levels of pairs, most of them in Si and none a deep one in an oxide, this method's HSE06 missed by 0.09 eV on average and by at most 0.42, so close levels or spins may be in the wrong order, and 14 of the 60 came out metastable or at or beyond a band's edge. Against 18 measured binding energies HSE06 missed by 0.21 eV on average and by at most 0.74, nearly always binding too strongly. Other functionals' values weren't checked against measurements. Levels in wide-gap oxides and nitrides are probably less sure, since they move with the share of exact exchange. The large cell moved about 95% of r²SCAN's levels and bindings by 0.09 eV or less, though it tends to move a layered host's further. Searching 61 defects again, with three times the random moves, found a lower state in HSE06 for 5 of them, by 0.2 to 0.5 eV, and at 7 of 183 stable charges.", "definitions": "The two parts are nearest neighbours of their kinds of site, and an interstitial lies beside its partner or on an atom beside it. A binding energy is the separate parts' energy less the pair's, so it's positive where they attract. At a fixed charge the parts share it in the cheapest way that their counted states allow, which may leave a hole (h⁺) or an electron (e⁻) to the crystal. At a given Fermi level each has its own stable charge, and electrons come and go at that level. A neutral defect is the lowest of its neutral state and its charged ones with their carriers given to the crystal, at the band's edge or self-trapped. Each charge has the lowest sites, shape and spin that were found for it, so a level may join states on unlike sites. Levels are thermodynamic. Stable charges, structures and unlabelled values are HSE06's. A level at or just beyond an edge is of a localised state, and may lie inside the real gap, above all where HSE06's is too narrow. Another functional's values are for the same charges, from its own valence band, and may lie outside its own gap. They're left out where no such state was obtained in it, or its lowest isn't counted. A state isn't counted if a carrier has over 30% of its weight spread on the far half of the atoms, so shallow, hydrogen-like levels are missing, and such a donor or acceptor shows as charged across the gap. Nor is one in which the host breaks down at an extreme charge, by joining its anions with more holes than the parts bring or by further atoms leaving their sites, though most that have a milder charge's shape do count, as do most pairs with v_O at +2. Such states weren't searched in full. A state's energy is its cell's less the perfect cell's, with its electrons exchanged at the valence band's top and no reservoir for its atoms. Its nearest atoms are in Å from its middle. An atom's moment is the spin in its share of the cell, which can be a neighbour's dangling bond's. A small v is a vacancy.", "notes_with_values_in_HSE06_unless_they_name_another_method": ["Some of these results are doubtful; see the notes after them."], "band_gap_eV": {"HSE06": 3.2, "r2SCAN": 2.35}, "binding_energies": {"at_fixed_charge": [{"reaction": "Li_Ga(-1) + Be_i(+2) → Li_Ga–Be_i(+1)", "binding_eV": {"HSE06": 3.01, "r2SCAN": 3.06}}, {"reaction": "Li_Ga(-2) + Be_i(+2) → Li_Ga–Be_i(0)", "binding_eV": {"HSE06": 3.74, "r2SCAN": 3.65, "r2SCAN_in_the_large_cell": 3.63}}], "by_fermi_level_in_HSE06": [{"fermi_level": "the valence band's top", "reaction": "Li_Ga(+1) + Be_i(+2) + 2 e⁻ → Li_Ga–Be_i(+1)", "doubt": "Undecided, since in HSE06 it would move by -0.7 eV with the rearranged states that aren't counted.", "binding_eV": {"HSE06": 2.37}}, {"fermi_level": "mid-gap", "reaction": "Li_Ga(-2) + Be_i(+2) → Li_Ga–Be_i(0)", "binding_eV": {"HSE06": 3.74}}, {"fermi_level": "the conduction band's bottom", "reaction": "Li_Ga(-2) + Be_i(+2) → Li_Ga–Be_i(0)", "binding_eV": {"HSE06": 3.74}}], "between_neutral_defects_in_HSE06": {"binding_eV": {"HSE06": 8.38}, "with_their_carriers_in_the_crystal": ["Be_i(+2)"]}}, "stable_charges_in_HSE06": [1, 0], "charge_transition_levels": [{"transition": "(+1/0)", "above_valence_band_eV": {"HSE06": 0.43, "r2SCAN": 0.13}, "below_conduction_band_in_HSE06_eV": 2.76}], "parts_alone": {"Li_Ga": {"stable_charges_in_HSE06": [1, 0, -1, -2], "charge_transition_levels": [{"transition": "(+1/0)", "above_valence_band_eV": {"HSE06": 0.05, "r2SCAN": -0.15, "r2SCAN_in_the_large_cell": -0.08}, "below_conduction_band_in_HSE06_eV": 3.15}, {"transition": "(0/-1)", "above_valence_band_eV": {"HSE06": 0.59, "r2SCAN": 0.26, "r2SCAN_in_the_large_cell": 0.24}, "below_conduction_band_in_HSE06_eV": 2.61}, {"transition": "(-1/-2)", "above_valence_band_eV": {"HSE06": 1.17, "r2SCAN": 0.72, "r2SCAN_in_the_large_cell": 0.72}, "below_conduction_band_in_HSE06_eV": 2.03}]}, "Be_i": {"stable_charges_in_HSE06": [2], "charge_transition_levels": []}}, "states": [{"method": "HSE06", "charge": 1, "stable_for_fermi_levels_eV": [0.0, 0.43], "net_spin_μB": 1, "structure": "One Li lies between the sites, with 4 N at 1.90 to 1.98 Å, 1 Be at 1.93 Å and 3 Ga at 2.28 to 2.40 Å. One Be lies 0.75 Å from a 4-fold site of Ga, with 3 N at 1.62 to 1.75 Å and 1 Li at 1.93 Å. Those two atoms are 1.93 Å apart. Its largest moments, in μB, are 0.75 on N.", "energy_eV": {"HSE06": 3485.962}, "of_which_Kumagai_Oba_correction_eV": 0.107, "nearest_atoms": ["Li -0.39 -0.22 -0.85", "Be 0.39 0.22 0.85", "N -0.09 -0.05 2.38", "N 1.32 -0.89 -0.11", "N -0.11 1.59 -0.11", "N -0.19 -0.11 -2.75", "N -1.99 -1.16 -0.34", "Ga -1.87 -1.08 -2.36", "Ga -0.14 1.78 -2.13", "Ga 1.48 -1.01 -2.13", "Ga 3.05 -0.08 0.45", "Ga 1.46 2.68 0.45"], "next_state_found": {"method": "HSE06", "higher_by_eV": {"HSE06": 0.23}, "net_spin_μB": 1, "structure": "One Be lies between the sites, with 4 N at 1.78 to 1.85 Å, 1 Li at 1.86 Å and 3 Ga at 2.40 Å. One Li lies 0.61 Å from a 4-fold site of Ga, with 4 N at 1.81 to 2.15 Å and 1 Be at 1.86 Å. Those two atoms are 1.86 Å apart. Its largest moments, in μB, are 0.70 on N."}}, {"method": "HSE06", "charge": 0, "stable_for_fermi_levels_eV": [0.43, 3.2], "net_spin_μB": 0, "structure": "One Be lies between the sites, with 4 N at 1.78 to 1.85 Å, 1 Li at 1.84 Å and 3 Ga at 2.40 Å. One Li lies 0.58 Å from a 4-fold site of Ga, with 4 N at 1.75 to 2.14 Å and 1 Be at 1.84 Å. Those two atoms are 1.84 Å apart.", "energy_eV": {"HSE06": 3486.395}, "of_which_Kumagai_Oba_correction_eV": 0, "nearest_atoms": ["Be 0.00 0.00 -0.92", "Li 0.00 0.00 0.92", "N 0.00 0.00 2.67", "N -1.47 -0.85 -0.37", "N 1.47 -0.85 -0.37", "N 0.00 1.70 -0.37", "N 0.00 0.00 -2.77", "Ga 1.69 -0.98 -2.31", "Ga -1.69 -0.98 -2.31", "Ga 0.00 1.95 -2.31"]}], "search": {"charges_tried": [-2, -1, 0, 1, 2], "r2SCAN_relaxations_in_the_small_cell": 313, "r2SCAN_relaxations_in_the_main_cell": 27, "HSE06_relaxations": 7}, "host_crystal": {"lattice": "relaxed in r²SCAN", "primitive_cell_Å": ["3.1830 0.0000 0.0000", "-1.5915 2.7566 0.0000", "0.0000 0.0000 5.1833"], "atoms_Å": ["Ga 0.0000 1.8377 0.0001", "Ga 1.5915 0.9189 2.5917", "N 0.0000 1.8377 1.9530", "N 1.5915 0.9189 4.5447"], "static_permittivity_in_r2SCAN_xx_yy_zz": [9.6, 9.6, 10.6], "supercells": {"small": {"atoms": 72, "nearest_image_Å": 9.9}, "main": {"atoms": 156, "nearest_image_Å": 12.6, "matrix": [[3, -1, 1], [-2, -3, 2], [1, -2, -2]], "k_point": [0.23, 0.27, 0.25]}, "large": {"atoms": 312, "nearest_image_Å": 16.4}}}, "notes_on_the_results": {"notes_with_values_in_HSE06_unless_they_name_another_method": ["Li_Ga–Be_i(0) is metastable: in r²SCAN the same atoms are 0.79 eV lower as another defect, which isn't counted and wasn't itself searched. There: One Be lies on a 4-fold site of Ga, with 4 N at 1.71 to 1.97 Å and 1 Li at 2.10 Å. One Li lies between the sites, with 5 N at 1.88 to 2.30 Å, 1 Be at 2.10 Å and 5 Ga at 2.27 to 2.60 Å. Those two atoms are 2.10 Å apart.", "Li_Ga–Be_i(0) was, in r²SCAN, 0.33 eV lower with its parts further apart, which isn't counted.", "Li_Ga–Be_i(0) is metastable: in HSE06 the same atoms are 0.21 eV lower as another defect, which isn't counted and wasn't itself searched. There: One Li lies between the sites, with 4 N at 1.83 to 1.98 Å, 1 Be at 1.88 Å and 3 Ga at 2.24 to 2.37 Å. One Be lies 0.65 Å from a 4-fold site of Ga, with 3 N at 1.62 to 1.77 Å and 1 Li at 1.88 Å. Those two atoms are 1.88 Å apart.", "In r²SCAN, at some Fermi levels, the atoms of Li_Ga–Be_i are lower as another defect of charge 0, which isn't counted. There: One Be lies on a 4-fold site of Ga, with 4 N at 1.71 to 1.97 Å and 1 Li at 2.10 Å. One Li lies between the sites, with 5 N at 1.88 to 2.30 Å, 1 Be at 2.10 Å and 5 Ga at 2.27 to 2.60 Å. Those two atoms are 2.10 Å apart.", "Li_Ga(+1) has another spin within 0.1 eV, so its spin is undecided.", "Li_Ga(+3) has a state in which atoms of the host have joined or left their sites to take the further holes, which isn't counted. It would lie under the less positive charges for a Fermi level below 0.22 eV.", "Li_Ga(+4) has a state in which atoms of the host have joined or left their sites to take the further holes, which isn't counted. It would lie under the less positive charges for a Fermi level below 0.18 eV."]}, "run_times": ["search of many r²SCAN relaxations, four at a time, in the small cell, 9 runs (72 to 73 atoms): 656 to 1,545 s each on 16 vCPUs (AMD EPYC).", "r²SCAN relaxation, in the main cell, 28 runs: 49 to 319 s each on 8 vCPUs (AMD EPYC, Intel Xeon).", "HSE06 band edges, in the primitive cell (4 atoms): 11 s on 32 vCPUs (AMD EPYC).", "r²SCAN band edges, in the primitive cell, 2 runs (4 atoms): 6 to 9 s each on 32 vCPUs (AMD EPYC).", "HSE06 relaxation, in the main cell, 8 runs: 6 to 16 s each on one H100.", "r²SCAN relaxation, in the large cell: 58 s on 32 vCPUs (AMD EPYC).", "r²SCAN relaxation, in the large cell, 2 runs: 6 to 13 s each on one H100."]}